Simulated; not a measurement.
{"formula": "Y3Mn2Ga9", "space_group": "Immm", "property": "electric field gradients and quadrupole couplings", "method": {"name": "r²SCAN", "program": "dft", "known_error": "In our tests on 74 crystals, none a known magnet or with a U, 83 quadrupole couplings lay typically 10% from the measured ones, but small ones can be far off, and in four salts with nearly degenerate d orbitals Fe's Mössbauer splittings were mostly 1.6 to 3 times too large."}, "notes": ["The gradients are for atoms at rest. Vzz is the tensor's principal value of largest size. A coupling is the size of eQVzz/h, for the isotope's tabulated quadrupole moment Q (Stone, IAEA, INDC(NDS)-0833, 2021). A site's number counts its element's sites in the structure's order.", "The gradients are those of the magnetic state, whose order, uneven filling of the orbitals or slight distortion can give a site a gradient or an asymmetry that the structure's symmetry forbids. Where it makes a site's atoms differ, the largest is given. An NQR line leaves out the hyperfine field of that order, which would split it.", "The remaining notes are on the crystal's structure and ground state.", "r²SCAN can give a metal moments that are too large, or that the real one lacks, and can choose the wrong order."], "caution": "Some of these results are doubtful; see the notes after them.", "values": {"sites": {"Y1": {"Vzz_1e21_V_per_m2": -0.48, "asymmetry": 0.12}, "Y2": {"Vzz_1e21_V_per_m2": -3.09, "asymmetry": 0.96}, "Mn": {"Vzz_1e21_V_per_m2": 2.04, "asymmetry": 0.9, "isotope": "55Mn", "quadrupole_coupling_size_MHz": 16.3, "highest_NQR_line_MHz": 4.38}, "Ga1": {"Vzz_1e21_V_per_m2": -6.56, "asymmetry": 0.31, "Vzz_axis": "along a", "isotope": "69Ga", "quadrupole_coupling_size_MHz": 27.1, "highest_NQR_line_MHz": 13.8}, "Ga2": {"Vzz_1e21_V_per_m2": 4.68, "asymmetry": 0.16, "Vzz_axis": "at 77° to its shortest bond (to Ga)", "isotope": "69Ga", "quadrupole_coupling_size_MHz": 19.3, "highest_NQR_line_MHz": 9.71}, "Ga3": {"Vzz_1e21_V_per_m2": 3.58, "asymmetry": 0.16, "Vzz_axis": "at 68° to its shortest bond (to Ga)", "isotope": "69Ga", "quadrupole_coupling_size_MHz": 14.8, "highest_NQR_line_MHz": 7.43}}}, "structure": {"cell": {"a": 4.189, "b": 9.411, "c": 12.812}, "sites": [["Y", "2a", 0, 0, 0], ["Y", "4i", 0, 0, 0.2985], ["Mn", "4h", 0, 0.1812, 0.5], ["Ga", "2d", 0.5, 0, 0.5], ["Ga", "8l", 0, 0.2835, 0.1354], ["Ga", "8l", 0, 0.3639, 0.3456]], "relaxed_in": "r²SCAN", "starting_structure": "a calculated one from the Alexandria database"}, "ground_state": {"method": "r²SCAN", "program": "dft", "energy_above_hull_meV_per_atom": 23, "magnetic_order": "antiferromagnetic"}, "notes_on_the_results": {"notes": ["By Löwdin's projections, Ga1's p orbital along the axis of Vzz holds 0.99 electrons, and the two across it 0.74 each on average; Ga2's p orbital along the axis of Vzz holds 0.71 electrons, and the two across it 0.81 each on average; Ga3's p orbital along the axis of Vzz holds 0.74 electrons, and the two across it 0.81 each on average. These counts move charge from anions to cations, so they compare only between sites with like neighbours, and to about 0.03 electron. In our tests such counts followed large changes of a gradient, but not always those of about 10%.", "At Y1, Y2 and Mn, a coarser mesh of k-points may change the gradient by up to a quarter, or by 0.04 × 10²¹ V/m² where it is small.", "Where the asymmetry is near 1, Vzz's sign and axis say little."]}, "run_times": {"this_property": ["r²SCAN single point with electric field gradients, 2 runs (28 atoms, spin-polarised): 88 s (192 k-points) and 2.1 min (120 k-points) on 16 vCPUs.", "r²SCAN single point (28 atoms, 192 k-points, spin-polarised): 98 s on 16 vCPUs (AMD EPYC).", "Together these used 83 vCPU-minutes."]}}